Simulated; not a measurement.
{"formula": "Hf", "space_group": "P6_3/mmc", "property": "dilute substitutional solute", "of": {"solute": "Ru"}, "method": {"name": "r²SCAN supercell, relaxed in a fixed cell and corrected for its strain", "program": "dft", "known_error": "In pure non-magnetic metals, plain r²SCAN missed 22 measured heats of solution by 0.13 eV on average and up to 0.5, 32 changes of volume by 0.6 Å³ and up to 3.8, with transition metals' the worst, and 18 bindings with a vacancy by 0.07 eV and up to 0.2, and all three heats at saturation were 0.3 to 0.7 eV too high."}, "notes": ["One atom of Ru took the place of one of Hf in a supercell of 48 atoms that repeats every 10.1 Å, and the atoms were relaxed in the fixed cell.", "No site between the atoms was calculated. Each relaxation kept its starting symmetry, so a lower form with less would have been missed. Zero-point motion and the entropy of vibrations are left out.", "The values leave out spin–orbit coupling."], "caution": "The crystal's structure or ground state is in some doubt; see the notes after the results.", "structure": {"cell": {"a": 3.198, "c": 5.047}, "sites": [["Hf", "2c", "1/3", "2/3", 0.25]], "relaxed_in": "r²SCAN", "starting_structure": "a measured one from the Crystallography Open Database"}, "values": {"replaces": "Hf", "heat_of_solution_from_its_element_eV": 0.51, "heat_of_solution_at_saturation_eV": 2.24, "change_of_volume_Å3_per_solute_atom": -11.7}, "ground_state": {"method": "r²SCAN", "program": "dft", "energy_above_hull_meV_per_atom": 0, "magnetic_order": "none"}, "notes_on_the_results": {"notes": ["Its heat of solution is 0.51 eV, counted from hcp Ru (space group P6_3/mmc). At saturation the heat is 2.24 eV, with a chemical potential, counted from the element at 0 K, of −1.73 eV for Ru, in equilibrium with solid HfRu from the Materials Project. The higher that is, the less dissolves.", "Relaxing moves the nearest atoms: 12 Hf by 0.06 Å inwards on average. By the cell's stress and the host's bulk modulus, each atom of Ru would shrink the crystal by 11.7 Å³, or 53% of a mean atom's volume. For the fixed cell's strain, 0.03 eV has been taken off its energy there. The Ru has next to no moment.", "The remaining notes are on the crystal's structure and ground state.", "Learned potentials relaxed some other structures of this formula and put them higher, and DFT didn't calculate them, so one may still be lower."]}, "run_times": {"this_property": ["Choice of a supercell: 3 s on 16 vCPUs (Intel Xeon).", "r²SCAN single point, 3 runs (2 atoms, 3,888 k-points): 6 to 7 s each on 4 vCPUs (AMD EPYC), summing to 20 s.", "r²SCAN single point, 2 runs (48 atoms): 2.5 min (3×3×3 k-mesh, spin-polarised) and 2.9 min (162 k-points) on 16 vCPUs (AMD EPYC).", "r²SCAN relaxation in a fixed cell, 2 runs (48 atoms, 3×3×3 k-mesh): 70 s (4 steps) and 94 s (5 steps) on 16 vCPUs (AMD EPYC).", "Together these used 2.2 vCPU-hours.", "Its runs, timed or not, include those on the perfect crystal, but not any shared ones behind its elements' energies and its competing phases."]}}